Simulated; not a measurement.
{"formula": "Ti2V2O7", "space_group": "P1", "property": "electronic permittivity and Born charges", "method": {"name": "HSE06 perturbation theory, with the ions held, on the structure from r²SCAN+U (U = 1.4 eV on Ti and 1 eV on V), in its magnetic order", "program": "dft", "known_error": "In our tests of HSE06 on 15 magnetic insulators, beside four in which it gave no value or didn't finish, the electronic permittivity was typically 6% from the measured one, and no crystal's mean error was much over 10%, except in two compounds of Eu, whose values were 20 and 51% too high."}, "notes": ["The indices and the reflectance, at normal incidence, hold well below the gap and above the vibrations, and the polarisability is by Clausius and Mossotti's relation. A single permittivity is a mean over directions, and the single index and the reflectance follow from the mean electronic permittivity. The principal indices are listed lowest first, and the birefringence is their spread.", "Tensors have x along a and y in the plane of a and b, and a Born tensor is that of the atom at its site's listed position, with a row for each direction of the field. An element's sites are numbered in the structure's order.", "The structure's stability wasn't tested in HSE06.", "The remaining notes are on the crystal's structure and ground state.", "In our tests on oxides, the gap in r²SCAN with a U missed measured ones by 0.5 eV on average, and was about as often too wide as too narrow.", "r²SCAN+U can choose the wrong magnetic order, or give one to a crystal that really has none.", "With a U, an order of the d orbitals can distort a crystal far more than it really does."], "caution": "Some of these results are doubtful; see the notes after them.", "values": {"electronic_permittivity": 4.93, "refractive_index": 2.22, "principal_refractive_indices": [1.996, 2.178, 2.461], "birefringence": 0.465, "reflectance_below_the_gap": 0.144, "electronic_polarisability_Å3_per_formula_unit": 18.0, "electronic_permittivity_tensor": [[4.53, 0.26, -0.5], [0.26, 4.44, 0.45], [-0.5, 0.45, 5.81]], "born_charges_e": [{"site": "Ti1", "mean": 4.44, "tensor": [[3.84, 0.86, -0.07], [0.76, 3.96, -0.02], [-0.3, 0.24, 5.53]]}, {"site": "Ti2", "mean": 4.65, "tensor": [[4.16, 0.81, -0.11], [0.67, 4.14, -0.01], [-0.23, 0.35, 5.64]]}, {"site": "V1", "mean": 3.13, "tensor": [[3.31, 0.25, -0.1], [0.17, 3.14, -0.15], [0.3, -0.54, 2.93]]}, {"site": "V2", "mean": 3.16, "tensor": [[3.12, 0.1, 0.13], [0.02, 3.0, 0.01], [0.52, -0.53, 3.36]]}, {"site": "O1", "mean": -2.18, "tensor": [[-1.57, 0.96, -0.24], [0.96, -1.68, 0.24], [0.25, -0.21, -3.28]]}, {"site": "O2", "mean": -2.38, "tensor": [[-2.07, -1.38, -0.51], [-1.22, -2.71, -0.37], [-1.23, 0.37, -2.37]]}, {"site": "O3", "mean": -2.58, "tensor": [[-3.12, -0.82, 0.81], [-0.83, -2.24, 0.47], [0.63, 0.32, -2.39]]}, {"site": "O4", "mean": -1.22, "tensor": [[-1.23, 0.02, 0.31], [0.16, -1.03, -0.25], [0.24, 0.1, -1.4]]}, {"site": "O5", "mean": -2.62, "tensor": [[-3.03, -0.64, 0.79], [-0.61, -2.28, 0.21], [0.69, 0.03, -2.55]]}, {"site": "O6", "mean": -2.21, "tensor": [[-1.89, -1.11, -0.55], [-0.98, -2.7, -0.56], [-1.07, 0.03, -2.05]]}, {"site": "O7", "mean": -2.19, "tensor": [[-1.53, 0.97, -0.46], [0.89, -1.61, 0.43], [0.19, -0.15, -3.42]]}]}, "structure": {"cell": {"a": 5.086, "b": 5.223, "c": 5.331, "alpha": 103.14, "beta": 103.51, "gamma": 92.72}, "sites": [["Ti", "1a", 0, 0, 0], ["Ti", "1a", 0.0188, 0.2503, 0.5436], ["V", "1a", 0.4654, 0.8149, 0.5677], ["V", "1a", 0.5639, 0.4347, 0.9595], ["O", "1a", 0.1564, 0.9667, 0.3453], ["O", "1a", 0.2721, 0.5358, 0.6795], ["O", "1a", 0.2752, 0.1013, 0.8558], ["O", "1a", 0.5174, 0.6393, 0.2585], ["O", "1a", 0.7404, 0.1508, 0.6942], ["O", "1a", 0.7805, 0.699, 0.8377], ["O", "1a", 0.8527, 0.2796, 0.2024]], "relaxed_in": "r²SCAN+U (U = 1.4 eV on Ti and 1 eV on V)", "starting_structure": "a calculated one from the Alexandria database"}, "ground_state": {"method": "r²SCAN+U", "program": "dft", "energy_above_hull_meV_per_atom": 86, "magnetic_order": "ferromagnetic", "kind_of_order_is_decided_in_this_method": false}, "notes_on_the_results": {"notes": ["For one entry of the Born tensor of the site O4, r²SCAN+U gives 2.04 e and HSE06 gives −1.40 e. So large a difference is rare in our runs, and either calculation's Born charges may be far off, as may any figure that rests on them.", "Where the gap without exact exchange is narrow or closed, as it is here, HSE06's electronic permittivity can be far off.", "The remaining notes are on the crystal's structure and ground state.", "The crystal's relaxation began in space group P-1 with 11 atoms in the primitive cell, and didn't keep that symmetry.", "The magnetic order is undecided, since the lowest states are too close to rank with confidence.", "The gap depends on the order: in r²SCAN+U and on the same k-points, another state, with opposed spins and no net moment, has a gap that is 0.15 eV wider."]}, "run_times": {"this_property": ["HSE06 single point (11 atoms, 72 k-points, spin-polarised): 8.7 min on 16 vCPUs (Intel Xeon).", "HSE06 DFPT permittivity and Born charges with their ground state (11 atoms, 72 k-points, 288-point k-mesh for the field's response in a reduced basis, 10×10×10 k-mesh for the sum of the electric susceptibility, 3×3×3 k-mesh for the exact exchange in that response, spin-polarised): 84 min on 32 vCPUs (Intel Xeon).", "Together these used 47 vCPU-hours."]}}